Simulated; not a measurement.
{"formula": "Y3SBr7", "space_group": "P3m1", "property": "Bader charges", "method": {"name": "r²SCAN+rVV10, with Bader's analysis of the density", "program": "our DFT code", "known_error": "In our tests on over 100 crystals, our DFT code's and VASP's mean charges of an element differed by 0.01 e in the median, and by about 0.3 e at most, in perchlorates, where our DFT code's match a calculation with all the electrons."}, "notes": ["A Bader charge is not an oxidation state: in a salt it's usually smaller, and in an alloy it also counts how the atoms share the space.", "Our own script averages the atoms' charges, and gives any maximum of the density on a bond between two like atoms of a non-metal or metalloid to those atoms.", "The remaining notes are on the crystal's structure and ground state.", "The gap of a halide in r²SCAN+rVV10 is typically 25 to 35% too narrow, by our tests."], "values": {"mean_charges_e": {"Y": 2.07, "S": -1.26, "Br": -0.71}, "mean_basin_volumes_Å3": {"Y": 14.7, "S": 35.1, "Br": 39.2}}, "structure": {"cell": {"a": 8.108, "c": 6.252}, "sites": [["Y", "3d", 0.1597, 0.8403, 0], ["S", "1a", 0, 0, 0.2177], ["Br", "1b", "1/3", "2/3", 0.7376], ["Br", "3d", 0.4968, 0.5032, 0.2393], ["Br", "3d", 0.8355, 0.1645, 0.7381]], "relaxed_in": "r²SCAN+rVV10", "starting_structure": "a calculated one, made by putting other elements into a structure from the Materials Project or the Crystallography Open Database and relaxing it with the learned potential PET-OMat"}, "ground_state": {"method": "r²SCAN+rVV10", "program": "our DFT code", "energy_above_hull_meV_per_atom": 28, "magnetic_order": "none"}, "run_times": {"this_property": ["Our DFT code, r²SCAN+rVV10 single point with Bader charges (11 atoms, 150 k-points): 59 s on 4 vCPUs (Intel Xeon)."]}}